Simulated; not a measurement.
{"title": "Bi dissolved in θ-TaN", "series": ["Bi in conducting nitrides, on a metal's site", "Bi in conducting nitrides, on a non-metal's site", "Guests in θ-TaN, on the N site", "Guests in θ-TaN, on the Ta site"], "method": "Plane-wave PAW DFT in our DFT code, in a neutral periodic cell of the ideal crystal, of fixed size, at 0 K, with no zero-point energy or spin–orbit coupling. The learned potential PET-OMat-S 1.0 proposed starting structures, and gives none of the values. r²SCAN relaxed them with quicker settings: a 2×2×2 k-mesh, a smearing of 0.2 eV, coarser grids, larger cores for a host's late metals, and plane waves that fade out around 390 eV. r²SCAN's energies are single points at those structures, on a 6×6×6 mesh (interpolated from a coarser one) with that cutoff at 510 eV and a search for lower electronic and magnetic states, and are extrapolated from a smearing of 0.1 eV to none. PBEsol, RPBE and optB86b-vdW gave single points on the coarse mesh, with spin only where r²SCAN has moments and with those structures stretched to each one's own lattice, and take r²SCAN's correction for the mesh. Tantalum has 13 valence electrons.", "definitions": "A solution energy is that of putting one guest atom in the crystal, and is positive where that costs energy. The guest comes from rhombohedral Bi. A removed host atom goes to a reservoir at either of two limits. Each is where the host meets that pure element (body-centred cubic Ta; N₂ gas) or, if that comes first, where the other element's vacancies cost nothing. Each method has its own limits, which are named as in r²SCAN. These are outer bounds, which ignore antisites, the host's other compounds and any that the guest would form. A relaxation volume is by how much the defect would swell the crystal at a fixed shape (which the bulk modulus also assumes), from the cell's pressure. The strain energy is roughly what that swelling would take off the solution energy, and hasn't been taken off. A route's highest saddle includes the making of any vacancy, and so is its activation energy in equilibrium, along its easiest direction. Routes and sites that aren't listed aren't compared, and may be lower.", "known_errors": "These solution energies haven't been checked against measurements. In compounds, activation energies were on average 51% off the measured ones, and 9 of 10 were too high. That misses our mark for the values. In tests, a final mesh 1.6 times as dense moved 9 solution energies by 0.03 eV on average (0.9% of their size, and 0.06 eV at most). Cells of twice the size moved 15 solution energies by 0.05 eV on average (1.4% of their size, and 0.19 eV at most). VASP in our DFT code's place moved 9 solution energies by 0.01 eV on average (0.3% of their size, and 0.03 eV at most).", "doubts": ["Some of these results are doubtful; see the notes after them."], "host": {"name": "θ-TaN", "structure": "WC type", "space_group": "P-6m2 (187)", "r²SCAN lattice constants, Å": [2.936, 2.936, 2.885], "r²SCAN bulk modulus, GPa": 357, "supercell": "128 sites, at least 11.54 Å from their images", "formation energy, eV per atom": {"r²SCAN": -1.33, "PBEsol": -1.33, "RPBE": -0.94, "optB86b-vdW": -1.33}, "r²SCAN mean Bader charges, e": {"Ta": 1.66, "N": -1.66}, "r²SCAN chemical potentials, in eV from the pure elements'": {"Ta-rich": {"Ta": 0.0, "N": -2.65}, "N-rich": {"Ta": -2.65, "N": 0.0}}}, "sites": {"on the Ta site": {"solution energy, eV": {"against pure Ta": {"r²SCAN": 7.45, "PBEsol": 6.93, "RPBE": 6.83, "optB86b-vdW": 6.97}, "Ta-rich": {"r²SCAN": 7.45, "PBEsol": 6.93, "RPBE": 6.83, "optB86b-vdW": 6.97}, "N-rich": {"r²SCAN": 4.79, "PBEsol": 4.26, "RPBE": 4.94, "optB86b-vdW": 4.3}}, "agreement": "r²SCAN, PBEsol, RPBE and optB86b-vdW put its value against pure Ta from 6.83 to 7.45 eV, a spread of 8% of r²SCAN's value.", "in r²SCAN": {"guest's nearest atoms' distances, Å": {"N": [2.41, 2.41, 2.41, 2.41, 2.41, 2.41], "Ta": [2.92, 2.92, 2.94, 2.95, 2.95, 2.95, 2.95, 2.95]}, "guest's Bader charge, e": 0.83, "guest's Bader volume, Å³": 16.1, "guest's moment, μB": 0.0, "relaxation volume, Å³": 8.3, "those distances in the perfect crystal, Å": {"N": [2.23, 2.23, 2.23, 2.23, 2.23, 2.23], "Ta": [2.88, 2.88]}, "guest's distance from the site, Å": 0.0, "largest move of a host atom, Å": 0.19, "strain energy of the fixed cell, eV": 0.06, "atoms around the guest (x y z from it, Å)": "N -1.58 -0.91 -1.58; N -1.58 -0.91 1.59; N 1.58 -0.91 -1.58; N 1.58 -0.91 1.59; N 0.00 1.82 -1.58; N 0.00 1.82 1.59; Ta 0.00 0.00 -2.92; Ta 0.00 0.00 2.92; Ta -1.48 -2.55 0.00; Ta 1.48 -2.55 0.00; Ta -1.47 2.56 0.00; Ta 1.47 2.56 0.00; Ta -2.95 0.00 0.00; Ta 2.95 0.00 0.00"}}, "on the N site": {"solution energy, eV": {"against pure N": {"r²SCAN": 14.16, "PBEsol": 13.75, "RPBE": 12.89, "optB86b-vdW": 13.71}, "Ta-rich": {"r²SCAN": 11.5, "PBEsol": 11.08, "RPBE": 11.0, "optB86b-vdW": 11.04}, "N-rich": {"r²SCAN": 14.16, "PBEsol": 13.75, "RPBE": 12.89, "optB86b-vdW": 13.71}}, "agreement": "r²SCAN, PBEsol, RPBE and optB86b-vdW put its value against pure N from 12.89 to 14.16 eV, a spread of 9% of r²SCAN's value.", "in r²SCAN": {"guest's nearest atoms' distances, Å": {"Ta": [2.47, 2.47, 2.47, 2.47, 2.47, 2.47], "N": [2.98, 2.98, 2.99, 2.99, 3.0, 3.0, 3.0, 3.0]}, "guest's Bader charge, e": -0.71, "guest's Bader volume, Å³": 17.7, "guest's moment, μB": 0.0, "relaxation volume, Å³": 24.2, "those distances in the perfect crystal, Å": {"Ta": [2.23, 2.23, 2.23, 2.23, 2.23, 2.23], "N": [2.88, 2.88]}, "guest's distance from the site, Å": 0.0, "largest move of a host atom, Å": 0.24, "strain energy of the fixed cell, eV": 0.47, "atoms around the guest (x y z from it, Å)": "Ta 1.64 0.94 -1.58; Ta 1.64 0.94 1.58; Ta -1.64 0.94 -1.58; Ta -1.64 0.94 1.58; Ta 0.00 -1.89 1.58; Ta 0.00 -1.89 -1.58; N 0.00 0.00 2.98; N 0.00 0.00 -2.98; N -1.52 2.58 0.00; N 1.52 2.58 0.00; N -3.00 0.02 0.00; N 3.00 0.02 0.00; N -1.48 -2.61 0.00; N 1.48 -2.61 0.00"}}}, "compared": {"Ta-rich": {"lowest of these sites": {"r²SCAN": "Ta site", "PBEsol": "Ta site", "RPBE": "Ta site", "optB86b-vdW": "Ta site"}, "each route's highest saddle over the guest on its lowest site, eV": {"by Ta vacancies": {"r²SCAN": 6.7, "PBEsol": 6.77, "RPBE": 5.86, "optB86b-vdW": 6.66}, "by N vacancies": {"r²SCAN": 10.7, "PBEsol": 10.25, "RPBE": 10.07, "optB86b-vdW": 10.2}}, "lowest of these routes": {"r²SCAN": "by Ta vacancies", "PBEsol": "by Ta vacancies", "RPBE": "by Ta vacancies", "optB86b-vdW": "by Ta vacancies"}}, "N-rich": {"lowest of these sites": {"r²SCAN": "Ta site", "PBEsol": "Ta site", "RPBE": "Ta site", "optB86b-vdW": "Ta site"}, "each route's highest saddle over the guest on its lowest site, eV": {"by Ta vacancies": {"r²SCAN": 4.04, "PBEsol": 4.11, "RPBE": 3.97, "optB86b-vdW": 4.0}, "by N vacancies": {"r²SCAN": 18.66, "PBEsol": 18.26, "RPBE": 15.74, "optB86b-vdW": 18.2}}, "lowest of these routes": {"r²SCAN": "by Ta vacancies", "PBEsol": "by Ta vacancies", "RPBE": "by Ta vacancies", "optB86b-vdW": "by Ta vacancies"}}}, "notes_on_the_results": {"doubts": ["The route by Ta vacancies has doubts, which its own record lists.", "The route by N vacancies has doubts, which its own record lists."]}, "run_times": ["r²SCAN relaxation of the perfect supercell, in our DFT code (128 atoms): 56 s on 16 vCPUs (AMD EPYC).", "r²SCAN single points at the full cutoff, on the fine mesh with a search for lower electronic states, and on the coarse mesh, in our DFT code (128 atoms): 532 s on 16 vCPUs (AMD EPYC).", "single points in PBEsol, RPBE, optB86b-vdW, in our DFT code (128 atoms): 117 s on 8 vCPUs (AMD EPYC).", "relaxations of a reference crystal or molecule in each functional, in our DFT code, 8 runs (1 to 6 atoms): 5 to 62 s each on 8 vCPUs (AMD EPYC).", "a search for single sites' forms with the learned potential PET-OMat-S 1.0, which only proposes structures, 2 runs (128 atoms): 49 to 52 s each on 4 vCPUs (Intel Xeon).", "r²SCAN relaxations of one site, in our DFT code, 2 runs (128 atoms): 101 to 106 s each on 8 vCPUs (AMD EPYC 9755, Intel Xeon 6975P-C).", "r²SCAN single points at the full cutoff, on the fine mesh with a search for lower electronic states, and on the coarse mesh, in our DFT code, 2 runs (128 atoms): 32 to 44 s each on one H100.", "single points in PBEsol, RPBE, optB86b-vdW, in our DFT code, 2 runs (128 atoms): 12 to 16 s each on one H100."]}